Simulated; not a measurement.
{"formula": "Sr2AlNbO6", "space_group": "Fm-3m", "property": "relaxed structure and ground state", "method": {"name": "revPBE+D3", "program": "dft", "in_general": "The crystal is relaxed with density functional theory in a plane-wave PAW code, using revPBE+D3, with spin. That is revPBE, a GGA functional, with the D3(BJ) correction for dispersion forces. DFT starts from a learned potential's guess (PET-MAD or PET-OMat) where that lies near the starting structure, and from the starting structure too where the guess goes far. A few collinear magnetic orders are tried wherever a moment survives, and the relaxation keeps the starting symmetry unless such an order lowers it. All this is at 0 K, for perfectly ordered crystals, without zero-point energy, spin–orbit coupling or a Hubbard U."}, "values": {"volume_Å3_per_atom": 11.86, "density_g_per_cm3": 5.48, "formation_energy_eV_per_atom": -3.001, "band_gap_eV": 3.08, "least_direct_gap_eV": 3.08, "magnetic_order": "none"}, "structure": {"cell": {"a": 7.798}, "sites": [["Sr", "8c", 0.25, 0.25, 0.25], ["Al", "4a", 0, 0, 0], ["Nb", "4b", 0.5, 0.5, 0.5], ["O", "24e", 0.2455, 0, 0]], "relaxed_in": "revPBE+D3", "starting_structure": "a calculated one from the Materials Cloud three-dimensional crystals database, as copied in the data set Massive Atomic Diversity", "before_relaxation": {"space_group": "Fm-3m", "cell": {"a": 7.768}, "sites": [["Sr", "8c", 0.25, 0.25, 0.25], ["Al", "4a", 0, 0, 0], ["Nb", "4b", 0.5, 0.5, 0.5], ["O", "24e", 0.2455, 0, 0]]}}, "notes_on_the_results": {"notes": ["Relaxed Sr₂AlNbO₆: space group Fm-3m, 10 atoms in the primitive cell, 11.86 Å³ per atom, 5.48 g/cm³", "Neighbours: Sr has 12 O at 2.76 Å [SrO₁₂ cuboctahedron]. Al has 6 O at 1.91 Å [AlO₆ octahedron]. Nb has 6 O at 1.98 Å [NbO₆ octahedron]. O has 1 Al at 1.91 Å, 1 Nb at 1.98 Å (Al–O–Nb 180°) and 4 Sr at 2.76 Å. The shortest Sr–Al distance is 3.38 Å, Sr–Nb 3.38 Å, Sr–Sr 3.90 Å and Al–Nb 3.90 Å.", "Formation energy: −3.001 eV per atom, from fcc Sr (space group Fm-3m), fcc Al (space group Fm-3m), bcc Nb (space group Im-3m) and O₂ molecules.", "Magnetism: no moments survive from a start with parallel spins.", "Band gap (revPBE+D3): 3.08 eV, direct, at Γ."]}, "run_times": {"this_calculation": ["revPBE+D3 single point, 2 runs (10 atoms): 3 s (4×4×4 k-mesh, spin-polarised) and 3 s (7×7×7 k-mesh) on 4 vCPUs (AMD EPYC).", "revPBE+D3 relaxation (10 atoms, 4×4×4 k-mesh, 5 steps): 3 s on 4 vCPUs (AMD EPYC).", "revPBE+D3 single point with band energies, 2 runs (10 atoms, 4×4×4 k-mesh): 2 s (bands at 2 k-points) and 3 s (bands at 32 k-points) on 4 vCPUs (AMD EPYC).", "s-dftd3, D3 dispersion energies at several volumes (10 atoms): 1 s on 4 vCPUs (AMD EPYC).", "Together these used 60 vCPU-seconds."]}}